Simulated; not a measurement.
{"formula": "La2RuIn", "space_group": "Amm2", "property": "optical response and colour of a metal", "method": {"name": "r²SCAN", "program": "dft", "known_error": "In our tests on 21 metals, its reflectance near 633 nm missed the measured one by 4 percentage points in the median, but by 19 to 28 in copper, TiN and AuAl₂, and in an earlier test by 38 in VN."}, "notes": ["The spectrum is that of independent particles, without local fields or spin–orbit coupling. The free electrons' damping isn't calculated, but taken as 0.1 eV. The transitions between bands are smeared by 0.1 eV, and their lifetimes, which would smooth peaks and dips, are left out.", "A reflectance is a flat surface's at normal incidence, and the colour is that of its mirror reflection in daylight. They and ε are means over polarisations. The film is free-standing and has that mean ε, and the sunlight is AM1.5G. The sphere is far smaller than the wavelength, and a value for a range is a mean over photon energy. The dip is the lowest clear local minimum from 390 to 750 nm, and its place is only rough.", "r²SCAN misplaces the f levels of La, so the transitions from or to them are unreliable.", "The lowest plasmon is taken as the first energy at which ε₁ rises through zero with an ε₂ under 2, or under 5 if that zero is sharp. The strongest peak of energy loss can lie far higher. Over 8 eV ε₁ often grazes zero, so the plasmon can be many eV wide, and another zero could have counted. Its energy hasn't been tested against measurement."], "structure": {"cell": {"a": 3.933, "b": 4.963, "c": 11.426}, "sites": [["La", "2a", 0, 0, 0], ["La", "2b", 0.5, 0, 0.3119], ["Ru", "2a", 0, 0, 0.7948], ["In", "2b", 0.5, 0, 0.6135]], "relaxed_in": "r²SCAN", "starting_structure": "a calculated one from the Alexandria database"}, "values": {"unscreened_plasma_energy_of_free_electrons_eV": 3.34, "least_unscreened_plasma_energy_over_polarisations_eV": 2.45, "polarisation_of_plasmon_and_onset": "along a", "lowest_plasmon_eV": 10.64, "interband_onset_eV": null, "reflectance_percent": {"450 nm": 55, "550 nm": 58, "633 nm": 57, "650 nm": 57}, "permittivity_at_633_nm": {"ε1": -0.41, "ε2": 24}, "dip_in_reflectance": {"wavelength_nm": 740, "reflectance_percent": 54}, "interband_ε2": {"0.5 eV": 39, "0.75 eV": 51, "1 eV": 35, "1.25 eV": 28, "1.5 eV": 24, "2 eV": 24, "3 eV": 12, "5 eV": 5.3}, "plasmonic_quality_−ε1/ε2_at_633_nm": 0.02, "colour_CIELAB": {"L*": 80, "a*": -2, "b*": 3, "C*": 3}, "sunlight_absorbed_by_an_opaque_piece_percent": 42, "daylight_through_a_10_nm_film_percent": 21, "width_of_hyperbolic_range_eV": 0.0, "absorption_of_a_small_sphere_in_water_um2_per_um3": {"400 to 700 nm": 16, "700 to 1350 nm": 5.2}, "mean_interband_ε2_from_800_to_2500_nm": 36}, "ground_state": {"method": "r²SCAN", "program": "dft", "energy_above_hull_meV_per_atom": 69, "magnetic_order": "none"}, "notes_on_the_results": {"notes": ["The free electrons' plasma energy is 3.34 eV (3.7 along a, 3.7 along b and 2.4 along c). The plasmon is given for light polarised along a, where the crystal conducts best. That polarisation's ε₁ first rises through zero at 0.52 eV, but with an ε₂ of 51 that is too damped to count as a plasmon. The lowest zero that is sharp, or has little loss, is the plasmon at 10.64 eV.", "Up to 8 eV, the mean ε₂ of the transitions between bands has a local peak of 51 at 0.7 eV. For light polarised along a, the ε₂ of the transitions between bands is already over 1 at 0.3 eV, the lowest energy that is looked at, so no onset is given. A clear window, in which it stays under 1 just above the plasmon, is looked for only where the plasmon lies under 5 eV.", "At 633 nm, by axis, ε is −2.2 + 20i along a, 1.8 + 23i along b and −0.74 + 30i along c. Depending on the polarisation, it reflects 56% along a, 55% along b and 61% along c, a contrast of 6 points.", "The absorption of a small sphere of it in water has no strong, clear peak between 0.5 and 5 eV, but rises to 98 μm² per μm³ by 5 eV. The sphere's plasmon needs ε₁ near −3.5 and a small ε₂.", "From 0.94 eV to 1.66 eV, ε₁ is negative for one polarisation and positive for another, and that is the widest of several such stretches. But to count as hyperbolic it has to be larger in size than ε₂ in both, and no such range is 0.05 eV wide. Within that stretch it comes nearest at 1.34 eV, where ε is −8.3 + 24i along a, 6.7 + 20i along b and 3.5 + 35i along c.", "The remaining notes are on the crystal's structure and ground state.", "Another structure of this formula, one built by analogy with a form of Ce₂RuAl, in space group P6_3cm, lies 44 meV per atom below the crystal."]}, "run_times": {"this_property": ["r²SCAN single point with independent-particle optics (4 atoms, 540 k-points, 270-point k-mesh for the optics, 89 bands, k·p interpolation between the k-points): 59 s on 4 vCPUs (Intel Xeon)."]}}